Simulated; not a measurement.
{"property": "hyperfine couplings of a paramagnetic defect, as ESR and ENDOR would see them", "host": "wurtzite AlN", "formula": "AlN", "defect": "B on a site of Al next to B on a site of Al", "symbol": "B_Al–B_Al", "charge": -1, "spin_S": "1/2", "method": "Every coupling is calculated by DFT, and not measured, in the plane-wave PAW program VASP 6.6.1 (a patched build), with the tensors as in Szász, Hornos, Marsman and Gali (Phys. Rev. B 88, 075202). Each is under its method's name: the screened hybrid HSE06; DD-PBE0, an unscreened hybrid with a share of 1/ε∞ = 0.236 of exact exchange (with ε∞ from r²SCAN in our DFT code); the meta-GGA r²SCAN; or the GGA PBEsol. With less exact exchange a trapped carrier tends to spread further. The cell has 160 sites, on r²SCAN's lattice from our DFT code, with the Γ point alone, a cutoff of 400 eV and the PAW files Al_GW, B and N. The starting structure and the spin came from an earlier search over sites, shapes and spins, in r²SCAN and HSE06 in our DFT code. HSE06 relaxed it at that spin, aiming at forces under 0.05 eV/Å. Each method was then made self-consistent at that one structure and spin, from HSE06's orbitals. To show the one k-point's error, which is probably smaller in the hybrids, PBEsol was also run on a 2×2×2 Monkhorst–Pack mesh. The contact term includes VASP's perturbative term for the core's polarisation at B and N, which VASP finds with a GGA's potential in every method. It leaves out the frozen core's polarisation at Al. The calculation is scalar-relativistic, with no spin–orbit coupling, and so has no g shift and no orbital term. It has no vibrations either. Nuclear spins, moments and abundances are from EasySpin's table, after Stone (IAEA INDC(NDS)-0658 and 0650).", "lab_check": "For nuclei other than transition-metal guests' own, the method passed its check against 73 measured couplings of 45 centres: HSE06's median error in a coupling's size was 7%, with 65 within 30%. DD-PBE0's was 7%, r²SCAN's 10% and PBEsol's 19%. HSE06's median error in 16 measured quadrupole couplings' sizes was 8%, and 58 of 71 centres had the point group of their source's model. Signs weren't checked, and many of the measured values were read from abstracts or from others' tables. Another 8 measured centres have no finished calculation.", "known_error": "In tests in HSE06 on a few centres, the largest coupling of the atom with the most spin changed by up to 7% in a cell twice as large (5 centres, in SiC, AlN, Si₃N₄ and HfO₂), by up to 3% with a higher cutoff and finer grids (9 centres), and by under 1% when relaxed further (10). In the first two of those tests, weaker couplings changed by up to 11% and 6%. All of those were at the Γ point. For five more centres in smaller cells of InGaZnO₄, In₂O₃ and ZnO, three of them at a mean-value point, the higher cutoff and finer grids changed none by over 4%. In narrower gaps the spin reaches further, and the errors are larger: for Se⁺ in Si, in PBEsol, 512 sites on a mesh changed the nearest Si's coupling by about 20%, and a weaker one by over a factor of two. Each PAW file was tested on a few small radicals or free ions, against all-electron X2C in PySCF in the same functional, with the coupling's operator by our own code. Each isotope below has VASP's error in a for the worst test with s-like spin, and for the worst with pure p or d spin, whose a comes from polarisation alone, where there was such a test. Those errors are percentages of the all-electron HSE06 value, and a positive one lies on the side away from zero. With p or d spin, much of r²SCAN's and PBEsol's difference from HSE06 in a is this error in the core's treatment, so b and the atoms' spins compare the functionals more fairly. The field gradients weren't tested in that way. Quadrupole couplings of B, Zn, Ga, Ge and In may be somewhat off. Searching 61 defects again, with three times the random moves, found a lower state at 7 of their 183 stable charges (4%).", "definitions": "Couplings are for H = S·A·I, with the state's whole spin S, and include the sign of the isotope's magnetic moment. The isotropic part a is the contact term. The axial part b is half of the dipolar principal value of largest size, so an axial tensor has a + 2b along its axis and a − b across it. At g = 2, 28.0 MHz splits a line by 1 mT. Vzz is the electric field gradient's principal value of largest size, and η is |Vxx − Vyy|/|Vzz|. In the methods other than HSE06, b and Vzz are from the principal values whose axes lie nearest to HSE06's. An atom's spin is the net spin, in electrons, of all the space that is nearer to it than to any other atom, so a vacancy's is shared among its neighbours. The parts by angular momentum are those within its PAW sphere, which misses much of a diffuse orbital and can take in some of a neighbour's. Places are in Å from the defect's middle. They and the axes are in the Cartesian frame of the primitive cell below. A small v is a vacancy.", "notes": ["In the search this charge was never the lowest, at any Fermi level in the gap, so it would be seen only out of equilibrium, as after light or irradiation.", "The quadrupole coupling of Al may be somewhat too small, through its PAW file."], "structure_in_HSE06": {"in_words": "One B lies 0.74 Å from a 4-fold site of Al, with 3 N at 1.58 to 1.59 Å. One B lies on a 4-fold site of Al, with 4 N at 1.52 to 1.72 Å. Those two atoms are 3.79 Å apart.", "atoms_as_element_x_y_z_spin": ["B -1.88 0.21 0.12 0.47", "B 1.88 -0.21 -0.12 0.00", "N 0.72 -1.03 -0.66 0.00", "N -1.33 1.49 -0.64 0.05", "N -1.37 -0.08 1.60 0.03", "N -2.70 -0.92 -0.64 0.05", "N 1.87 -0.14 1.57 0.00", "N 3.33 -0.94 -0.63 0.00", "N 1.86 1.43 -0.65 0.00", "Al -4.32 -0.07 -0.07 0.07", "Al -2.86 2.47 -0.08 0.07"]}, "spin_on_all_atoms_by_element": {"HSE06": {"Al": 0.28, "B": 0.47, "N": 0.25}, "DD-PBE0": {"Al": 0.28, "B": 0.47, "N": 0.25}, "r²SCAN": {"Al": 0.27, "B": 0.48, "N": 0.25}, "PBEsol": {"Al": 0.31, "B": 0.42, "N": 0.28}, "PBEsol on the mesh": {"Al": 0.29, "B": 0.44, "N": 0.27}}, "isotopes": {"¹¹B": {"I": "3/2", "γ/2π_MHz/T": 13.663, "Q_barn": 0.04059, "natural_abundance_percent": 80.1, "tests_on_radicals": {"with s-like spin": {"all_electron_a_in_HSE06_MHz": 375, "VASP's_error_percent": {"HSE06": 1, "r²SCAN": 2, "PBEsol": 4}}, "with pure p spin": {"all_electron_a_in_HSE06_MHz": -22.0, "VASP's_error_percent": {"HSE06": 99, "r²SCAN": -81, "PBEsol": 5}}, "VASP's_error_in_b_in_HSE06_percent": 2}}, "²⁷Al": {"I": "5/2", "γ/2π_MHz/T": 11.103, "Q_barn": 0.1466, "natural_abundance_percent": 100.0, "tests_on_radicals": {"with s-like spin": {"all_electron_a_in_HSE06_MHz": 640, "VASP's_error_percent": {"HSE06": -1, "r²SCAN": -5, "PBEsol": 0}}, "with pure p spin": {"all_electron_a_in_HSE06_MHz": -118, "VASP's_error_percent": {"HSE06": 4, "r²SCAN": 11, "PBEsol": -4}}, "VASP's_error_in_b_in_HSE06_percent": 0}}, "¹⁴N": {"I": "1", "γ/2π_MHz/T": 3.078, "Q_barn": 0.02044, "natural_abundance_percent": 99.632, "tests_on_radicals": {"with s-like spin": {"all_electron_a_in_HSE06_MHz": 127, "VASP's_error_percent": {"HSE06": 2, "r²SCAN": 13, "PBEsol": 5}}, "with pure p spin": {"all_electron_a_in_HSE06_MHz": 26.2, "VASP's_error_percent": {"HSE06": 6, "r²SCAN": 67, "PBEsol": 22}}, "VASP's_error_in_b_in_HSE06_percent": 3}}}, "about_the_shells": "No symmetry was imposed on the runs. The approximate point group has those of the crystal's operations that keep the nearby atoms within 0.07 Å (0.2 Å in a flexible network, if its bonds match), and the main spins and their couplings within 15%, in HSE06 or on a mesh if one was run. Spins and tensors are averaged over it, since the supercell and its k-point often have less symmetry than the defect. Where they split like nuclei by more than that, the group found is too low. A shell is the nuclei of one element that lie about as far from the defect's middle and whose principal values match within about 5% of the largest, by symmetry or by chance. Its values are their mean, and its place, neighbours and axis are those of one of them. Only the defect's own atoms, those with the most spin and the most strongly coupled are given, and none that lies nearly as close to the defect's image in the next cell. The values are for one frozen structure, whose spin can be gathered on fewer atoms than ESR finds. A real centre that hops or tunnels between like distortions shows their average, and one on another of the host's sites may differ.", "approximate_point_group": "C1", "shells": [{"nucleus": "¹¹B", "count": 1, "role": "the defect's own and the one with the most spin in HSE06", "place_Å": "-1.88 0.21 0.12", "neighbours": "3 N at 1.58 to 1.59 Å", "spin_on_each_atom": {"HSE06": 0.473, "DD-PBE0": 0.473, "r²SCAN": 0.477, "PBEsol": 0.419, "PBEsol on the mesh": 0.435}, "spin_in_its_sphere_in_HSE06": {"s": 0.029, "p": 0.234}, "isotropic_a_MHz": {"HSE06": 94.4, "DD-PBE0": 93.6, "r²SCAN": 128, "PBEsol": 78.4, "PBEsol on the mesh": 77.7}, "core's_part_of_a_in_HSE06_MHz": -44.5, "axial_b_MHz": {"HSE06": 32.8, "DD-PBE0": 32.8, "r²SCAN": 33.8, "PBEsol": 29.2, "PBEsol on the mesh": 30.5}, "principal_values_in_HSE06_MHz": [160, 61.6, 61.6], "axis_of_b_in_HSE06": "0.83 -0.47 -0.31", "quadrupole_coupling_eQVzz/h_MHz": {"HSE06": 0.2, "DD-PBE0": 0.2, "r²SCAN": 0.08, "PBEsol": 0.34, "PBEsol on the mesh": 0.19}, "η_in_HSE06": 0.47}, {"nucleus": "¹¹B", "count": 1, "role": "the defect's own", "place_Å": "1.88 -0.21 -0.12", "from_the_nearest_atom_with_the_most_spin_Å": 3.79, "neighbours": "4 N at 1.52 to 1.72 Å", "spin_on_each_atom": {"HSE06": 0.0, "DD-PBE0": 0.0, "r²SCAN": 0.0, "PBEsol": 0.001, "PBEsol on the mesh": 0.0}, "isotropic_a_MHz": {"HSE06": -0.14, "DD-PBE0": -0.14, "r²SCAN": -0.21, "PBEsol": -0.28, "PBEsol on the mesh": -0.06}, "core's_part_of_a_in_HSE06_MHz": -0.02, "axial_b_MHz": {"HSE06": 0.27, "DD-PBE0": 0.27, "r²SCAN": 0.26, "PBEsol": 0.24, "PBEsol on the mesh": 0.27}, "principal_values_in_HSE06_MHz": [-0.41, -0.4, 0.4], "axis_of_b_in_HSE06": "0.99 -0.15 -0.05", "quadrupole_coupling_eQVzz/h_MHz": {"HSE06": -1.38, "DD-PBE0": -1.38, "r²SCAN": -1.4, "PBEsol": -1.29, "PBEsol on the mesh": -1.28}, "η_in_HSE06": 0.19}, {"nucleus": "²⁷Al", "count": 1, "place_Å": "0.26 -0.99 2.14", "from_the_nearest_atom_with_the_most_spin_Å": 3.18, "neighbours": "4 N at 1.88 to 2.01 Å", "spin_on_each_atom": {"HSE06": 0.021, "DD-PBE0": 0.021, "r²SCAN": 0.022, "PBEsol": 0.023, "PBEsol on the mesh": 0.021}, "spin_in_its_sphere_in_HSE06": {"s": 0.009, "p": 0.007, "d": 0.001}, "isotropic_a_MHz": {"HSE06": 82.7, "DD-PBE0": 83.0, "r²SCAN": 86.4, "PBEsol": 93.9, "PBEsol on the mesh": 83.4}, "axial_b_MHz": {"HSE06": 3.1, "DD-PBE0": 3.11, "r²SCAN": 3.1, "PBEsol": 2.83, "PBEsol on the mesh": 2.98}, "principal_values_in_HSE06_MHz": [88.9, 79.6, 79.6], "axis_of_b_in_HSE06": "0.84 -0.51 0.20", "quadrupole_coupling_eQVzz/h_MHz": {"HSE06": 8.19, "DD-PBE0": 8.2, "r²SCAN": 7.96, "PBEsol": 7.85, "PBEsol on the mesh": 7.86}, "η_in_HSE06": 0.31}, {"nucleus": "²⁷Al", "count": 1, "place_Å": "0.28 2.37 -0.11", "from_the_nearest_atom_with_the_most_spin_Å": 3.06, "neighbours": "4 N at 1.90 to 1.96 Å", "spin_on_each_atom": {"HSE06": 0.016, "DD-PBE0": 0.016, "r²SCAN": 0.017, "PBEsol": 0.018, "PBEsol on the mesh": 0.017}, "spin_in_its_sphere_in_HSE06": {"s": 0.003, "p": 0.004, "d": 0.002}, "isotropic_a_MHz": {"HSE06": 30.0, "DD-PBE0": 30.2, "r²SCAN": 32.1, "PBEsol": 35.9, "PBEsol on the mesh": 28.6}, "axial_b_MHz": {"HSE06": 1.75, "DD-PBE0": 1.75, "r²SCAN": 1.83, "PBEsol": 1.7, "PBEsol on the mesh": 1.69}, "principal_values_in_HSE06_MHz": [33.5, 28.6, 28.0], "axis_of_b_in_HSE06": "0.42 0.46 0.78", "quadrupole_coupling_eQVzz/h_MHz": {"HSE06": 4.16, "DD-PBE0": 4.16, "r²SCAN": 4.03, "PBEsol": 3.97, "PBEsol on the mesh": 4.0}, "η_in_HSE06": 0.44}, {"nucleus": "²⁷Al", "count": 1, "place_Å": "-2.75 -2.76 -0.11", "from_the_nearest_atom_with_the_most_spin_Å": 3.1, "neighbours": "4 N at 1.89 to 1.92 Å", "spin_on_each_atom": {"HSE06": 0.014, "DD-PBE0": 0.014, "r²SCAN": 0.015, "PBEsol": 0.016, "PBEsol on the mesh": 0.015}, "spin_in_its_sphere_in_HSE06": {"s": 0.003, "p": 0.003, "d": 0.002}, "isotropic_a_MHz": {"HSE06": 24.6, "DD-PBE0": 24.7, "r²SCAN": 26.3, "PBEsol": 29.3, "PBEsol on the mesh": 24.1}, "axial_b_MHz": {"HSE06": 1.58, "DD-PBE0": 1.58, "r²SCAN": 1.65, "PBEsol": 1.54, "PBEsol on the mesh": 1.57}, "principal_values_in_HSE06_MHz": [27.8, 23.3, 22.7], "axis_of_b_in_HSE06": "-0.27 -0.61 0.75", "quadrupole_coupling_eQVzz/h_MHz": {"HSE06": 2.18, "DD-PBE0": 2.18, "r²SCAN": 2.13, "PBEsol": 2.06, "PBEsol on the mesh": 2.1}, "η_in_HSE06": 0.89}, {"nucleus": "¹⁴N", "count": 1, "place_Å": "-1.33 1.49 -0.64", "from_the_nearest_atom_with_the_most_spin_Å": 1.58, "neighbours": "1 B at 1.58 Å and 3 Al at 1.91 to 1.92 Å", "spin_on_each_atom": {"HSE06": 0.046, "DD-PBE0": 0.046, "r²SCAN": 0.045, "PBEsol": 0.047, "PBEsol on the mesh": 0.048}, "spin_in_its_sphere_in_HSE06": {"s": 0.004, "p": 0.013}, "isotropic_a_MHz": {"HSE06": 13.3, "DD-PBE0": 13.2, "r²SCAN": 16.5, "PBEsol": 13.3, "PBEsol on the mesh": 10.7}, "core's_part_of_a_in_HSE06_MHz": -0.92, "axial_b_MHz": {"HSE06": 2.03, "DD-PBE0": 2.03, "r²SCAN": 2.08, "PBEsol": 1.86, "PBEsol on the mesh": 2.0}, "principal_values_in_HSE06_MHz": [17.4, 11.4, 11.2], "axis_of_b_in_HSE06": "0.87 -0.08 -0.48", "quadrupole_coupling_eQVzz/h_MHz": {"HSE06": 1.4, "DD-PBE0": 1.4, "r²SCAN": 1.43, "PBEsol": 1.34, "PBEsol on the mesh": 1.32}, "η_in_HSE06": 0.11}, {"nucleus": "²⁷Al", "count": 1, "place_Å": "-4.32 -0.07 -0.07", "from_the_nearest_atom_with_the_most_spin_Å": 2.47, "neighbours": "4 N at 1.89 to 1.94 Å", "spin_on_each_atom": {"HSE06": 0.072, "DD-PBE0": 0.073, "r²SCAN": 0.068, "PBEsol": 0.069, "PBEsol on the mesh": 0.072}, "spin_in_its_sphere_in_HSE06": {"s": -0.001, "p": 0.011, "d": 0.015}, "isotropic_a_MHz": {"HSE06": -10.4, "DD-PBE0": -9.7, "r²SCAN": -11.2, "PBEsol": -1.01, "PBEsol on the mesh": 0.26}, "axial_b_MHz": {"HSE06": 6.38, "DD-PBE0": 6.4, "r²SCAN": 6.17, "PBEsol": 6.2, "PBEsol on the mesh": 6.37}, "principal_values_in_HSE06_MHz": [-16.9, -16.6, 2.35], "axis_of_b_in_HSE06": "0.66 0.61 0.43", "quadrupole_coupling_eQVzz/h_MHz": {"HSE06": -2.06, "DD-PBE0": -2.06, "r²SCAN": -2.01, "PBEsol": -1.99, "PBEsol on the mesh": -1.99}, "η_in_HSE06": 0.44}, {"nucleus": "²⁷Al", "count": 1, "place_Å": "-2.86 2.47 -0.08", "from_the_nearest_atom_with_the_most_spin_Å": 2.47, "neighbours": "4 N at 1.88 to 1.93 Å", "spin_on_each_atom": {"HSE06": 0.069, "DD-PBE0": 0.069, "r²SCAN": 0.065, "PBEsol": 0.066, "PBEsol on the mesh": 0.069}, "spin_in_its_sphere_in_HSE06": {"s": -0.001, "p": 0.01, "d": 0.014}, "isotropic_a_MHz": {"HSE06": -10.7, "DD-PBE0": -10.1, "r²SCAN": -11.6, "PBEsol": -1.64, "PBEsol on the mesh": 0.51}, "axial_b_MHz": {"HSE06": 5.85, "DD-PBE0": 5.87, "r²SCAN": 5.64, "PBEsol": 5.66, "PBEsol on the mesh": 5.98}, "principal_values_in_HSE06_MHz": [-16.7, -16.4, 1.01], "axis_of_b_in_HSE06": "0.22 0.88 -0.43", "quadrupole_coupling_eQVzz/h_MHz": {"HSE06": -2.1, "DD-PBE0": -2.09, "r²SCAN": -2.05, "PBEsol": -2.02, "PBEsol on the mesh": -1.89}, "η_in_HSE06": 0.37}], "agreement_between_methods": {"about": "Each is against HSE06. The overlap is 1 − Σ|s − s′|/Σ(|s| + |s′|) over all atoms, and is 1 where their spins are the same. The counts and the mean are over the shells above that have a principal value of 5 MHz or more in HSE06, and the mean is of the changes' sizes, in the principal value whose axis lies nearest to that of HSE06's largest. DD-PBE0 has nearly HSE06's share of exact exchange in this host, so their agreement is little test.", "DD-PBE0": {"overlap_of_the_atoms'_spins": 1.0, "shells_with_the_same_sign_of_a": "7 of 7", "same_strongest_shell": true, "mean_change_in_the_largest_principal_value_percent": 1}, "r²SCAN": {"overlap_of_the_atoms'_spins": 0.98, "shells_with_the_same_sign_of_a": "7 of 7", "same_strongest_shell": true, "mean_change_in_the_largest_principal_value_percent": 9}, "PBEsol": {"overlap_of_the_atoms'_spins": 0.94, "shells_with_the_same_sign_of_a": "7 of 7", "same_strongest_shell": true, "mean_change_in_the_largest_principal_value_percent": 25}}, "host_crystal": {"space_group": "P6_3mc", "primitive_cell_Å": ["3.1071 0.0000 0.0000", "-1.5536 2.6908 0.0000", "0.0000 0.0000 4.9789"], "supercell_matrix": [[-4, 0, 0], [1, -2, 2], [2, 5, 0]], "nearest_image_Å": 12.4}, "run_times": ["a rough start in PBEsol or PBEsol+U, an HSE06 relaxation, and the couplings in HSE06 and then in the three other methods, and in PBEsol on a mesh, in VASP (160 atoms): 2,846 s on 16 vCPUs (AMD EPYC)."]}